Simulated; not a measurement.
{"formula": "PuO2(NO3)", "space_group": "Imm2", "property": "Bader charges", "method": {"name": "r²SCAN+rVV10, with Bader's analysis of the density", "program": "our DFT code", "known_error": "In our tests on over 100 crystals, our DFT code's and VASP's mean charges of an element differed by 0.01 e in the median, and by about 0.3 e at most, in perchlorates, where our DFT code's match a calculation with all the electrons."}, "notes": ["Sites are numbered by element in the order of the structure's list, and are given only where an element's atoms differ by 0.05 e or more.", "A Bader charge is not an oxidation state: in a salt it's usually smaller, and in an alloy it also counts how the atoms share the space.", "Our own script averages the atoms' charges, and gives any maximum of the density on a bond between two like atoms of a non-metal or metalloid to those atoms.", "The values leave out spin–orbit coupling.", "The remaining notes are on the crystal's structure and ground state.", "A partly filled 5f shell has several states in r²SCAN, and a calculation can end in one that is up to 0.1 eV per atom above the lowest, with another gap and another ranking of the magnetic orders.", "r²SCAN puts the filled 5f levels of plutonium too high and the empty ones too low, so the real gap may be much wider than r²SCAN's, as it was by 1.5 to 2 eV in our tests of three dioxides.", "With spin–orbit coupling a gap in r²SCAN+rVV10 is usually too narrow, so it needn't be nearer the real one than the gap without.", "r²SCAN+rVV10 can choose the wrong magnetic order, or give one to a crystal that really has none."], "caution": "The crystal's structure or ground state is in some doubt; see the notes after the results.", "structure": {"cell": {"a": 4.985, "b": 8.842, "c": 4.453}, "sites": [["Pu", "2a", 0, 0, 0], ["N", "2b", 0, 0.5, 0.123], ["O", "2b", 0, 0.5, 0.4068], ["O", "4c", 0.279, 0, 0.4946], ["O", "4d", 0, 0.1988, 0.9979]], "relaxed_in": "r²SCAN+rVV10", "starting_structure": "a calculated one from the Alexandria database"}, "values": {"mean_charges_e": {"Pu": 2.51, "N": 0.94, "O": -0.69}, "charges_of_unlike_sites_e": {"O1": -0.58, "O2": -0.57, "O3": -0.87}, "mean_basin_volumes_Å3": {"Pu": 16.2, "N": 5.0, "O": 15.3}}, "ground_state": {"method": "r²SCAN+rVV10", "program": "our DFT code", "energy_above_hull_meV_per_atom": 0, "magnetic_order": "antiferromagnetic"}, "notes_on_the_results": {"notes": ["The remaining notes are on the crystal's structure and ground state.", "The ground state's moments on plutonium are the spins alone, without the orbital moments that spin–orbit coupling brings. The real moments on plutonium, and their order, may be quite different, or they may vanish."]}, "run_times": {"this_property": ["Our DFT code, r²SCAN+rVV10 single point with Bader charges (14 atoms, 240 k-points, spin-polarised): 36 s on 16 vCPUs (AMD EPYC)."]}}